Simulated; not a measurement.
{"formula": "Ga4Sb3As", "space_group": "P-43m", "property": "phonon-limited carrier mobility", "of": {"carriers": "electrons"}, "method": {"name": "An attempt at the Boltzmann equation with all phonons and electron–phonon matrix elements in PBEsol at the structure given", "program": "ABINIT 10.8.3"}, "notes": ["The remaining notes are on the crystal's structure and ground state.", "With spin–orbit coupling a gap in r²SCAN+rVV10 is usually too narrow, so it needn't be nearer the real one than the gap without."], "caution": "Some of these results are doubtful; see the notes after them.", "structure": {"cell": {"a": 5.993}, "sites": [["Ga", "4e", 0.241, 0.241, 0.241], ["Sb", "3c", 0, 0.5, 0.5], ["As", "1a", 0, 0, 0]], "relaxed_in": "r²SCAN+rVV10", "starting_structure": "an ordered model of a disordered alloy, made by putting other elements into a structure from the Materials Project or the Crystallography Open Database and relaxing it with the learned potential PET-OMat"}, "values": {"drift_mobility_300K_cm2_per_V_s": null}, "ground_state": {"method": "r²SCAN+rVV10", "program": "our DFT code", "energy_above_hull_meV_per_atom": 24, "magnetic_order": "none"}, "notes_on_the_results": {"notes": ["No value is given, since we calculate the scattering in PBEsol, in which this crystal's valence and conduction bands overlap or lie under 0.1 eV apart, or else meet once spin–orbit coupling is added.", "The remaining notes are on the crystal's structure and ground state.", "In r²SCAN+rVV10, a gap as narrow as this crystal's is often half the real one, or less."], "on_the_method": {"known_error": "It leaves out defects, dopants, polarons and two-phonon scattering, and our tests, in which ten mobilities came out 0.7 to 3.2 times those measured, had no run that failed a check, as this one did."}}, "run_times": {"this_property": ["ABINIT, PBEsol search for band valleys with its ground state (8 atoms): 4.1 min on 32 vCPUs (Intel Xeon)."]}}